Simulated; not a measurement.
{"what": "the Si 2p XPS line, atom by atom", "series": ["the Si 2p line in this stack, by the atom's bonds and depth, with typical atoms of the commonest and the most unlike bondings", "the Si 2p line of a film, from that of the Si beside it, by the film", "the Si 2p line of Si in each bonding at an interface, from that of the Si there, by the stack"], "stack": "Si₃N₄ on Si(111)", "model": "The clean cell has 280 atoms and is 11.5 × 13.3 Å in the plane. It repeats 15 Å of Si and 12 Å of amorphous Si₃N₄, with no vacuum. In the plane the Si has r²SCAN's lattice constant (a = 5.444 Å). The film is one small network of about 2.8 g/cm³, which stands in for the glass. 15% of its atoms are H, which its band edges and permittivity leave out. The channel's atoms with one, two and three bonds to N number 11, 0 and 0 at interface 1, and 11, 0 and 0 at interface 2. The cell has one twofold N atom and one fourfold N atom. The cell is one of 48 networks that were annealed by switching bonds under a model of springs, with 25 H atoms on chosen sorts of site. The learned potential PET-MAD relaxed the lowest, and r²SCAN chose among eight for a low energy, a clean gap, a small field in the channel and a usual density. The cell was aged until 47 anneals and pushes with PET-MAD proposed nothing that r²SCAN put 0.01 eV lower. r²SCAN then relaxed its atoms and its period. A real interface has many local structures, and this is only one.", "method": "XPS binding energies by ΔSCF in VASP 6.6.1, with plane waves to 420 eV and PAW potentials, in the screened hybrid HSE06, the meta-GGA r²SCAN and the GGA PBEsol, each self-consistent. A binding energy is the total energy with one core electron taken from one atom, less the ground state's, with the atoms held. The valence electrons relax about the hole. The hole is spherical and has no spin, and the other core electrons are frozen, so there are no multiplets, spin–orbit splittings, satellites or widths. The structures were relaxed beforehand in our DFT code's HSE06. The runs have the one k-point (¼, ¼, ¼). The electron leaves the cell, and the hole's periodic images are removed by this study's own solution of Komsa and Pasquarello's model, with the layers' calculated optical permittivities. That leaves a lone hole at its nearest interface, with the thick layer on each side going on for ever, and with any layer of under 8.5 Å between them as it is. No layer has free carriers. The PAW files are H, N and Si_GW. VASP's warning from BRMIX comes once, as a charged cell's run starts from neutral atoms' densities, and is harmless there. Where mixing didn't settle, a run went on by direct minimisation, and any error from FEXCP is that first try's.", "known_errors": "Against measurements, this study's HSE06 values (r²SCAN's at metals) were off on average by 0.32 eV (28.4%) in 55 shifts of atoms at interfaces or defects (with the right sign in 50 of the 51 of 0.3 eV or more), 0.33 eV (12.1%) in 16 shifts between layers (with the right sign in 16 of the 16 of 0.3 eV or more) and 0.42 eV (42% of a typical shift of 1 eV) in 38 lines counted from another element's or from a metal's Fermi level. Our marks are 25% with nine right signs in ten for each of the first two groups, and 0.5 eV for the third. By those, the first misses. Without GeO₂'s values, whose miss led us to change Ge's PAW file, the first group was 0.29 eV (26.6%) off, and the first misses. 49 more measured values have no calculated one. A measured peak's assignment to a bonding is itself often inferred, and some were measured on another shell, as Ga's and Ge's 3d. Of the shifts in the first two groups, Si's 36 were 0.20 eV (10.8%) off. As a test of the frozen core, HSE06's shifts between gas molecules were set against all-electron ΔSCF in PySCF: Si 2p was, on average over 5 shifts, 0.26 eV (12%) too large. In r²SCAN, a cell of twice the area moved six shifts in three clean stacks by up to 0.04 eV (4% of a shift of 1 eV), and a 4 × 4 mesh of k-points by up to 0.01. A shift between two layers includes this model's interface dipole. Its error can only be judged from the band offsets, which have the functional's own error too. In our DFT code's HSE06 its barrier for holes from Si into amorphous Si₃N₄, as a mean over its interfaces, is 0.50 eV (26%) under the median of 5 laboratories' measurements.", "conventions": "A shift is positive where the binding energy is higher, and counts from a layer's mean line in the clean stack: Si 2p from that of the Si. A mean line is that of the layer's regular inner atoms, with their mean initial state and the mean screening of up to three of them. A shift's initial-state part is that of the core's Kohn–Sham level in the ground state, and its final-state part is the rest, which comes from how the hole is screened. Each binding energy is calculated as a difference from the same line in a gas, and put on an absolute scale by the measured Si 2p at 107.3 eV in SiH₄ (as given in Ozaki, arXiv:1607.05544, 2016). A shift uses no measured value. The valence edge of Si is its bulk's, at the layer's middle in the clean stack, in each functional's own bands, and a crystal's includes spin–orbit coupling. Its distance from this cell's last filled level is our DFT code's, with r²SCAN's for PBEsol. A measurement from the Fermi level is higher by that level's height over the edge. An IAO charge is an atom's charge in our DFT code's intrinsic atomic orbitals, in HSE06, without the hole. Atoms keep their numbers in the clean stack. A depth counts from the plane that divides two layers, which an interface's own atoms can lie on either side of. Both interfaces are Si(111) under Si₃N₄.", "mean_lines": [{"line": "Si 2p", "layer": "Si", "inner_atoms": 72, "of_which_a_hole_counts_in_the_mean": 1, "shift_eV": "the zero", "Si 2p binding energy from the valence edge of Si, eV": {"HSE06": 99.15, "r²SCAN": 99.3, "PBEsol": 99.62}, "standard_deviation_of_their_initial_state_shifts_in_PBEsol_eV": 0.1, "slope_of_the_layer's_initial_state_shifts_along_z_in_PBEsol_eV_per_nm": -0.07, "part of the line that is screening by the other layers, in the continuum model, eV": 0.02}, {"line": "Si 2p", "layer": "amorphous Si₃N₄", "inner_atoms": 27, "of_which_a_hole_counts_in_the_mean": 3, "shift_eV": {"HSE06": 2.56, "r²SCAN": 2.65, "PBEsol": 2.35}, "Si 2p binding energy from the valence edge of Si, eV": {"HSE06": 101.71, "r²SCAN": 101.95, "PBEsol": 101.97}, "standard_deviation_of_their_initial_state_shifts_in_PBEsol_eV": 0.29, "slope_of_the_layer's_initial_state_shifts_along_z_in_PBEsol_eV_per_nm": -0.1, "part of the line that is screening by the other layers, in the continuum model, eV": -0.08}], "atoms_with_a_hole": [{"atom": "Si71", "place": "7.0 Å into the Si from interface 1", "bonds_angstrom": {"Si51": 2.342, "Si56": 2.36, "Si83": 2.369, "Si52": 2.37}, "iao_charge": 0.0, "Si 2p shift, eV": {"HSE06": 0.0, "r²SCAN": 0.0, "PBEsol": -0.01}, "parts_of_PBEsol's_shift_eV": {"initial_state": -0.01, "final_state": 0.0}}, {"atom": "Si99", "place": "1.4 Å into the Si from interface 1", "bonds_angstrom": {"Si114": 2.315, "Si112": 2.369, "Si87": 2.392, "Si111": 2.392}, "iao_charge": -0.1, "Si 2p shift, eV": {"HSE06": -0.15, "r²SCAN": -0.16, "PBEsol": -0.15}, "parts_of_PBEsol's_shift_eV": {"initial_state": -0.2, "final_state": 0.05}}, {"atom": "Si123", "place": "3.6 Å into the amorphous Si₃N₄ from interface 1", "bonds_angstrom": {"H124": 1.458, "N163": 1.669, "N260": 1.757, "N133": 1.818}, "iao_charge": 1.27, "Si 2p shift, eV": {"HSE06": 2.5, "r²SCAN": 2.58, "PBEsol": 2.26}, "parts_of_PBEsol's_shift_eV": {"initial_state": 0.91, "final_state": 1.35}}, {"atom": "Si125", "place": "5.1 Å into the amorphous Si₃N₄ from interface 1", "bonds_angstrom": {"H126": 1.475, "N269": 1.703, "N222": 1.719, "N267": 1.737}, "iao_charge": 1.32, "Si 2p shift, eV": {"HSE06": 1.97, "r²SCAN": 2.06, "PBEsol": 1.78}, "parts_of_PBEsol's_shift_eV": {"initial_state": 0.58, "final_state": 1.2}}, {"atom": "Si185", "place": "5.3 Å into the amorphous Si₃N₄ from interface 1", "bonds_angstrom": {"N265": 1.692, "N262": 1.714, "N223": 1.747, "N257": 1.759}, "iao_charge": 1.46, "Si 2p shift, eV": {"HSE06": 2.25, "r²SCAN": 2.34, "PBEsol": 2.05}, "parts_of_PBEsol's_shift_eV": {"initial_state": 0.77, "final_state": 1.28}}, {"atom": "Si204", "place": "5.7 Å into the amorphous Si₃N₄ from interface 1", "bonds_angstrom": {"N258": 1.625, "N243": 1.706, "N245": 1.732, "N133": 1.875}, "iao_charge": 1.52, "Si 2p shift, eV": {"HSE06": 2.95, "r²SCAN": 3.03, "PBEsol": 2.69}, "parts_of_PBEsol's_shift_eV": {"initial_state": 1.34, "final_state": 1.35}}, {"atom": "Si214", "place": "5.5 Å into the amorphous Si₃N₄ from interface 2", "bonds_angstrom": {"N252": 1.729, "N246": 1.73, "N244": 1.744, "N247": 1.744}, "iao_charge": 1.47, "Si 2p shift, eV": {"HSE06": 2.52, "r²SCAN": 2.61, "PBEsol": 2.31}, "parts_of_PBEsol's_shift_eV": {"initial_state": 1.0, "final_state": 1.31}}, {"atom": "Si212", "place": "1.3 Å into the amorphous Si₃N₄ from interface 2", "bonds_angstrom": {"N278": 1.718, "N249": 1.774, "N226": 1.777, "N253": 1.791}, "iao_charge": 1.44, "Si 2p shift, eV": {"HSE06": 2.59, "r²SCAN": 2.67, "PBEsol": 2.34}, "parts_of_PBEsol's_shift_eV": {"initial_state": 1.36, "final_state": 0.98}}, {"atom": "Si11", "place": "0.6 Å into the Si from interface 2", "bonds_angstrom": {"N157": 1.774, "Si17": 2.352, "Si16": 2.371, "Si15": 2.406}, "iao_charge": 0.44, "Si 2p shift, eV": {"HSE06": 0.76, "r²SCAN": 0.77, "PBEsol": 0.67}, "parts_of_PBEsol's_shift_eV": {"initial_state": 0.44, "final_state": 0.23}}, {"atom": "Si12", "place": "0.9 Å into the Si from interface 2", "bonds_angstrom": {"H122": 1.501, "Si24": 2.353, "Si23": 2.357, "Si20": 2.371}, "iao_charge": 0.1, "Si 2p shift, eV": {"HSE06": 0.17, "r²SCAN": 0.17, "PBEsol": 0.12}, "parts_of_PBEsol's_shift_eV": {"initial_state": -0.06, "final_state": 0.18}}], "agreement_of_the_functionals_on_those_shifts": {"margin": 0.1, "all methods": {"on_each_atom's_sign": {"agree": 9, "disagree": 0, "too_close_to_tell": 1}, "on_each_pair's_order": {"agree": 42, "disagree": 0, "too_close_to_tell": 3}}, "r²SCAN against HSE06": {"on_each_atom's_sign": {"agree": 9, "disagree": 0, "too_close_to_tell": 1}, "on_each_pair's_order": {"agree": 42, "disagree": 0, "too_close_to_tell": 3}, "mean_difference": 0.051, "mean_absolute_difference_as_percent_of_the_mean_size": 3.3, "mean_absolute_difference_in_changes_between_atoms_as_percent_of_their_mean_size": 3.5}, "PBEsol against HSE06": {"on_each_atom's_sign": {"agree": 9, "disagree": 0, "too_close_to_tell": 1}, "on_each_pair's_order": {"agree": 42, "disagree": 0, "too_close_to_tell": 3}, "mean_difference": -0.15, "mean_absolute_difference_as_percent_of_the_mean_size": 9.5, "mean_absolute_difference_in_changes_between_atoms_as_percent_of_their_mean_size": 8.4}}, "PBEsol's initial-state shifts of all the Si atoms, with no hole": [{"layer": "Si", "bonded_to": "three Si and one H", "atoms": 2, "mean_eV": -0.12, "range_eV": [-0.19, -0.06]}, {"layer": "Si", "bonded_to": "three Si and one N", "atoms": 22, "mean_eV": 0.36, "range_eV": [0.0, 0.85]}, {"layer": "Si", "bonded_to": "four Si", "atoms": 96, "mean_eV": -0.05, "range_eV": [-0.56, 0.32]}, {"layer": "amorphous Si₃N₄", "bonded_to": "three N and one H", "atoms": 2, "mean_eV": 0.74, "range_eV": [0.58, 0.91]}, {"layer": "amorphous Si₃N₄", "bonded_to": "four N", "atoms": 50, "mean_eV": 1.02, "range_eV": [-0.07, 1.76]}], "median minutes for one hole on 32 CPUs, with each functional starting from the last one's orbitals": {"PBEsol": 3.2, "r²SCAN": 4.4, "HSE06": 19.7}, "run_times": ["single points of the ground state in VASP, in PBEsol, then r²SCAN, then HSE06 (280 atoms): 2,130 s on 32 vCPUs (AMD EPYC).", "single points with a core hole in VASP, in PBEsol, then r²SCAN, then HSE06, 10 runs (280 atoms): 1,233 to 2,645 s each on 32 vCPUs (AMD EPYC, Intel Xeon)."]}